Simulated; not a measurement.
{"formula": "TlGdSeS", "space_group": "R3m", "property": "Bader charges", "method": {"name": "r²SCAN+rVV10, with Bader's analysis of the density", "program": "our DFT code", "known_error": "In our tests on over 100 crystals, our DFT code's and VASP's mean charges of an element differed by 0.01 e in the median, and by about 0.3 e at most, in perchlorates, where our DFT code's match a calculation with all the electrons."}, "notes": ["A Bader charge is not an oxidation state: in a salt it's usually smaller, and in an alloy it also counts how the atoms share the space.", "Our own script averages the atoms' charges, and gives any maximum of the density on a bond between two like atoms of a non-metal or metalloid to those atoms.", "The values leave out spin–orbit coupling.", "The remaining notes are on the crystal's structure and ground state.", "The gap in r²SCAN+rVV10 is typically 20 to 30% too narrow, by our tests.", "r²SCAN+rVV10 can choose the wrong magnetic order, or give one to a crystal that really has none."], "structure": {"cell": {"a": 4.11, "c": 22.699}, "sites": [["Tl", "3a", 0, 0, 0], ["Gd", "3a", 0, 0, 0.4964], ["Se", "3a", 0, 0, 0.2364], ["S", "3a", 0, 0, 0.7668]], "relaxed_in": "r²SCAN+rVV10", "starting_structure": "a calculated one from the Open Quantum Materials Database"}, "values": {"mean_charges_e": {"Tl": 0.59, "Gd": 1.88, "Se": -1.19, "S": -1.28}, "mean_basin_volumes_Å3": {"Tl": 30.3, "Gd": 17.2, "Se": 32.9, "S": 30.3}}, "ground_state": {"method": "r²SCAN+rVV10", "program": "our DFT code", "energy_above_hull_meV_per_atom": 2, "magnetic_order": "antiferromagnetic"}, "run_times": {"this_property": ["Our DFT code, r²SCAN+rVV10 single point with Bader charges (8 atoms, 196 k-points, spin-polarised): 28 s on 16 vCPUs (AMD EPYC)."]}}